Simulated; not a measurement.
{"formula": "LaNi2", "space_group": "I4_1/amd", "property": "magnetic ground state among collinear orders", "method": {"name": "r²SCAN", "program": "dft", "known_error": "On metals of V to Ni other than oxides and halides in our tests, it told rightly whether a magnet has a net moment or is an antiferromagnet in 82 of 96, made strong magnets' net moments 14% too large on average, and gave moments to 13 of 22 that have no magnetic order. Its competing phases and elements may have used any of our builds. Put on one zero, their energies agreed within 0.13 meV per atom in nine of ten, but about one magnetic run in fifty ended in another state."}, "notes": ["The moments are spins alone, and a site's is that within a sphere whose radius is about 0.4 of its atom's shortest bond.", "Moments that are too large can reverse the polarisation's sign, as they do in iron.", "In our tests r²SCAN made most magnetic metals' net moments too large, a few by over half. A weak moment can be several times too large, and even a large one may not be real."], "caution": "Some of these results are doubtful; see the notes after them.", "values": {"magnetic_order": "ferromagnetic", "kind_of_order_is_decided_in_this_method": false, "net_moment_μB_per_formula_unit": 0.2, "magnetisation_T": 0.042, "site_moments_μB": {"Ni": 0.14}, "spin_polarisation_at_fermi_level_percent": -13, "list_of_orders": [{"order": "parallel spins", "energy_meV_per_magnetic_atom": 0}, {"order": "no moments", "energy_meV_per_magnetic_atom": 0.9}]}, "structure": {"origin_choice": 2, "cell": {"a": 4.023, "c": 14.104}, "sites": [["La", "4a", 0, 0.75, 0.125], ["Ni", "8e", 0, 0.25, 0.2924]], "relaxed_in": "r²SCAN", "starting_structure": "a calculated one from the Alexandria database"}, "ground_state": {"method": "r²SCAN", "program": "dft", "energy_above_hull_meV_per_atom": 22}, "notes_on_the_results": {"notes": ["By their coarse meshes of k-points, the list's energies can be several meV off.", "The polarisation is averaged over about 0.1 eV, and is negative since it favours the minority spin.", "The magnetic order is undecided, since the lowest states are too close to rank with confidence. The values are for one of them. DFT often gives a metal weak moments that the real one lacks, so this one's may not be real.", "This is the lowest state found from eight collinear starts. The list's distances and energies, per Ni, are from rougher runs with fewer k-points, on the structure relaxed from parallel spins. With the full k-points, and relaxed only where that promised a gain, the best other state lies 0.4 meV per Ni higher."]}}